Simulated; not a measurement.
{"formula": "In5Cl4F3", "space_group": "C2/m", "property": "spin–orbit splittings at the band edges", "method": {"name": "r²SCAN with spin–orbit coupling", "program": "dft", "known_error": "In our tests on 11 semiconductors with no atom heavier than tellurium, r²SCAN's split-off energies were typically 5% under the measured ones (in Carrier and Wei, arXiv:cond-mat/0403409), while its gaps are usually too narrow, and its spin splittings have had only one test against measurement (Sakano et al., arXiv:1205.3005)."}, "notes": ["The bands, and so the gap, were made self-consistent with spin–orbit coupling, with no atom moved.", "The crystal has an inversion, which with time reversal keeps every level twofold, so no band's spins are split.", "Coordinates of k are in the reciprocal axes of the conventional cell.", "The remaining notes are on the crystal's structure and ground state.", "The gap of a halide in r²SCAN+rVV10 is typically 25 to 35% too narrow, by our tests."], "caution": "The crystal's structure or ground state is in some doubt; see the notes after the results.", "structure": {"cell": {"a": 15.032, "b": 4.238, "c": 12.536, "beta": 131.31}, "sites": [["In", "2a", 0, 0, 0], ["In", "4i", 0.3408, 0, 0.2919], ["In", "4i", 0.4142, 0, 0.6923], ["Cl", "4i", 0.1281, 0, 0.9456], ["Cl", "4i", 0.148, 0, 0.534], ["F", "2b", 0, 0.5, 0], ["F", "4i", 0.152, 0, 0.2184]], "relaxed_in": "r²SCAN+rVV10", "starting_structure": "a calculated one from the Alexandria database"}, "values": {"r²SCAN_gap_without_the_coupling_eV": 2.08, "r²SCAN_gap_with_the_coupling_eV": 2.06, "valence_top_at": "Γ", "conduction_bottom_at": "near k = (0.01, 0.45, −0.01)", "valence_spin_splitting_meV": 0, "valence_spin_splitting_coefficient_α_eV_Å": 0, "conduction_spin_splitting_meV": 0, "conduction_spin_splitting_coefficient_α_eV_Å": 0}, "ground_state": {"method": "r²SCAN+rVV10", "program": "dft", "energy_above_hull_meV_per_atom": 47, "magnetic_order": "none"}, "notes_on_the_results": {"notes": ["Without the coupling, neither edge is a threefold level that lies clear of the other bands, so no split-off energy is given.", "The remaining notes are on the crystal's structure and ground state.", "The crystal's relaxation moved far from the starting structure."]}, "run_times": {"this_property": ["r²SCAN single point, 2 runs (12 atoms): 10 s (36 k-points) and 31 s (135 k-points) on 4 vCPUs (Intel Xeon).", "r²SCAN single point with band energies (12 atoms, 36 k-points, bands at 84 k-points): 10 s on 16 vCPUs (Intel Xeon).", "r²SCAN single point with band energies, 2 runs (12 atoms, 36 k-points): 18 s (bands at 15 k-points) and 39 s (bands at 42 k-points) on 4 vCPUs (Intel Xeon).", "r²SCAN+SOC single point with band energies (12 atoms, 36 k-points, with a search for the band edges over many further k-points): 17 s on 16 vCPUs (Intel Xeon).", "Together these used 14 vCPU-minutes."]}}